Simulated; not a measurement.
{"formula": "Ba2Ag5BiS6", "space_group": "C2/m", "property": "band gap under pressure", "method": {"name": "r²SCAN, from cells of slightly less and more volume with the shape and atoms relaxed, at 0 K", "program": "dft", "known_error": "In our tests of r²SCAN on nine mostly stiff crystals without moments, the gap's dE/d ln V was on average 1.0 eV from the measured one and its dE/dP 7 meV per GPa, though a soft crystal's error per GPa can be many times that."}, "notes": ["The slopes leave out spin–orbit coupling, which can change them.", "The remaining notes are on the crystal's structure and ground state.", "r²SCAN puts Cu's and Ag's filled d levels too high, so such a compound's gap is typically 0.6 to 1.1 eV too narrow, and can close.", "With spin–orbit coupling a gap in r²SCAN is usually too narrow, so it needn't be nearer the real one than the gap without."], "caution": "Some of these results are doubtful; see the notes after them.", "structure": {"cell": {"a": 13.857, "b": 4.235, "c": 11.358, "beta": 95.27}, "sites": [["Ag", "2a", 0, 0, 0], ["Ag", "4i", 0.018, 0, 0.2483], ["Ag", "4i", 0.3549, 0, 0.0381], ["Ba", "4i", 0.2535, 0, 0.7053], ["Bi", "2d", 0, 0.5, 0.5], ["S", "4i", 0.1305, 0, 0.4508], ["S", "4i", 0.1597, 0, 0.1002], ["S", "4i", 0.4131, 0, 0.2628]], "relaxed_in": "r²SCAN", "starting_structure": "a guess, made by putting other elements into another crystal's structure, and relaxing or resizing it with learned potentials"}, "values": {"gap_slope_with_pressure_meV_per_GPa": 6.5, "gap_slope_with_log_volume_eV": -0.36, "least_direct_gap_slope_with_log_volume_eV": -0.62, "hydrostatic_bulk_modulus_GPa": 54.9}, "ground_state": {"method": "r²SCAN", "program": "dft", "energy_above_hull_meV_per_atom": 0, "band_gap_eV": 1.51, "band_gap_with_spin_orbit_eV": 0.98, "magnetic_order": "none"}, "notes_on_the_results": {"notes": ["With 2% less and more volume (steps of 0.02 in ln V), and the shape and atoms relaxed, the pressure changes by +1.15 and −1.04 GPa, which is a bulk modulus of 54.9 GPa. Each 1% of volume changes a by 0.44%, b by 0.27% and c by 0.32%, and the angles too.", "The r²SCAN gap changes by +7 meV when squeezed and by −7 meV when stretched, so dE/d ln V is −0.36 eV and dE/dP is 6.5 meV per GPa.", "The least direct gap changes by +11 meV when squeezed and by −14 meV when stretched, so its dE/d ln V is −0.62 eV and its dE/dP is 11.3 meV per GPa.", "A slope of under 1 eV in the volume is within the method's error, so even its sign is unsure."]}, "run_times": {"this_property": ["r²SCAN relaxation in a fixed cell, 9 runs (14 atoms, 144 k-points): from 16 s (3 steps) to 30 s (5 steps) on 16 vCPUs (AMD EPYC), summing to 3.2 min.", "r²SCAN single point with band energies (14 atoms, 36 k-points, bands at 37 k-points): 21 s on 4 vCPUs (AMD EPYC).", "r²SCAN single point with band energies, 2 runs (14 atoms, 36 k-points, bands at 37 k-points): 9 s each on 16 vCPUs (AMD EPYC).", "Together these used 57 vCPU-minutes."]}}